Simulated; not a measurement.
{"formula": "Ba2GeTe2Se2", "space_group": "P2_1/m", "property": "doping limits", "method": {"name": "r²SCAN+rVV10 supercells of the charged native defects, at one k-point, corrected for their size, and set against HSE06's band edges", "program": "VASP 6.6.1, with our DFT code for the band edges and the permittivity, and pydefect 0.10.1 for the correction", "known_error": "Where two crystals' limits differed by 0.75 eV or more, the one with the lower value had reached the higher measured carrier density in 26 of 26 p-type pairs, mostly against three oxides, and 36 of 47 n-type ones, and in wide gaps the limits can be too hopeful by 0.7 eV or more."}, "notes": ["A limit is the Fermi level at which the first of these native defects costs nothing, and says nothing of whether a dopant dissolves or is shallow.", "The remaining notes are on the crystal's structure and ground state.", "Without spin–orbit coupling, a narrow gap in r²SCAN+rVV10 of a compound of Sb, Te, Hg or Tl can be too wide as well as too narrow.", "With spin–orbit coupling a gap in r²SCAN+rVV10 is usually too narrow, so it needn't be nearer the real one than the gap without."], "structure": {"cell": {"a": 7.429, "b": 7.211, "c": 9.296, "beta": 108.36}, "sites": [["Ba", "2e", 0.219, 0.25, 0.0546], ["Ba", "2e", 0.2292, 0.25, 0.5568], ["Ge", "2e", 0.7856, 0.25, 0.1989], ["Te", "2e", 0.6062, 0.25, 0.3955], ["Te", "2e", 0.6144, 0.25, 0.9112], ["Se", "4f", 0.0039, 0.0041, 0.7458]], "relaxed_in": "r²SCAN+rVV10", "starting_structure": "a calculated one from the Materials Project"}, "values": {"host_band_gap_eV": 1.55, "p_type_limit_above_valence_band_eV": -0.33, "n_type_limit_below_conduction_band_eV": null, "growth_for_these_limits": "the best for each doping"}, "ground_state": {"method": "r²SCAN+rVV10", "program": "our DFT code", "energy_above_hull_meV_per_atom": 0, "magnetic_order": "none"}, "notes_on_the_results": {"notes": ["The limits are from vacancies of Ba, Ge, Te and Se; the vacancy of a whole GeTe₂Se₂ ion; interstitial Ba, Ge, Te and Se; the antisites Se on Ba, Se on Ge, Te on Ba, Te on Ge, Ba on Se, Ba on Te, Ge on Ba, Ge on Se and Ge on Te. Net charges are in brackets, with any spin. With its electrons paired, each is taken at its usual charges, or, if it has none, at growing charges of both signs, up to one that is too great for it, and beyond 4 only as far as its ions' full charges lead. Unpaired electrons are tried where one of those states has a level for them. A listed state needn't be the defect's stable one anywhere in the gap, and at a high charge may include carriers that the host traps beside it. No molecular ion was calculated as an interstitial. The supercell has 56 atoms, and its images lie 12.3 Å apart. There, at one mean-value k-point, away from Γ, VASP relaxed 112 defect structures with PBEsol, and then, with r²SCAN+rVV10, each defect's best at each charge that it held. A relaxation stops, often at its first step in the second functional, once it is predicted to gain under 4 meV more in the first or 8 meV in the second, and that gain is counted. One that runs out of steps may have up to 50 meV left. The size correction (after Kumagai and Oba) uses a static permittivity of 11.3 to 14.1 by axis.", "Aligned by the mean electrostatic potential, HSE06's valence-band top lies 0.24 eV below r²SCAN+rVV10's, and its conduction-band bottom 0.19 eV above r²SCAN+rVV10's, whose gap is 1.11 eV with the supercell's settings. These values leave out spin–orbit coupling, which narrows the ground state's gap by 0.11 eV. The chemical potentials are bounded by the crystal's competing phases, calculated in our DFT code with r²SCAN+rVV10 at 0 K. Any lower form of its own formula is ignored.", "p-type limit: −0.33 eV, counted from the valence-band top into the gap, and so inside the band. Only with the Fermi level there would the Se vacancy (2+) and interstitial Ge (2+) cost nothing. This is in the growth that favours p-type doping most, with chemical potentials, counted from the elements at 0 K, of −4.47 eV for Ba, −0.17 eV for Ge, 0.00 eV for Te and −0.53 eV for Se, in equilibrium with elemental Te and solid Ba₂GeTeSe₃ from our own calculations. The limit depends on how stable solid Ba₂GeTeSe₃ really is, for which only a predicted structure was used.", "In that growth, with the Fermi level at the valence-band top, the formation energies, in the order in which the donors would pin it, are 0.67 eV for the Se vacancy (2+), 0.67 eV for interstitial Ge (2+), 0.70 eV for Te on Ba (2+), 1.51 eV for interstitial Ge (4+), 1.32 eV for interstitial Ge (3+, spin 1/2), 1.30 eV for Te on Ge (2+), 1.33 eV for the Te vacancy (2+), 1.65 eV for Se on Ba (2+), 3.47 eV for Ba on Se (4+), 4.11 eV for the GeTe₂Se₂ vacancy (4+), 3.13 eV for Ba on Se (3+, spin 1/2), 2.14 eV for Se on Ge (2+), 1.12 eV for Te on Ba (+, spin 1/2), 2.32 eV for interstitial Ba (2+), 2.33 eV for Ba on Te (2+), 1.20 eV for the Te vacancy (+, spin 1/2), 1.31 eV for interstitial Ge (+, spin 1/2), 1.33 eV for the Se vacancy (+, spin 1/2), 2.77 eV for Ba on Se (2+), 1.45 eV for Te on Ge (+, spin 1/2), 4.93 eV for the GeTe₂Se₂ vacancy (3+, spin 1/2), 1.95 eV for Se on Ba (+, spin 1/2) and 2.28 eV for Se on Ge (+, spin 1/2). Where a defect costs more at a greater charge, by these energies it never takes that charge with the Fermi level in the gap. Around the Se vacancy (2+), one Ge atom nearby moves 1.2 Å away from the site, and then has 1 Se at 2.34 Å and 3 Te at 2.54 to 2.81 Å.", "n-type limit: not settled, since the whole cell rearranged around one form of Se on Ba (4−), which might pin first. The structures that did settle put it at −0.05 eV or more, counted from the conduction-band bottom into the gap. Only with the Fermi level at that value would the Ba vacancy (2−) cost nothing. This is with chemical potentials, counted from the elements at 0 K, of −3.90 eV for Ba, 0.00 eV for Ge, −0.33 eV for Te and −0.86 eV for Se, in equilibrium with elemental Ge, solid BaTe from the Materials Project and solid Ba₂GeTeSe₃ from our own calculations. The limit depends on how stable solid Ba₂GeTeSe₃ really is, for which only a predicted structure was used.", "In that growth, with the Fermi level at the conduction-band bottom, the formation energies, in the order in which the acceptors would pin it, are 0.10 eV for the Ba vacancy (2−), 0.67 eV for interstitial Se (2−), 0.67 eV for the Se vacancy (2−), 1.66 eV for Te on Ba (4−), 1.90 eV for the Ge vacancy (4−), 1.58 eV for the Ge vacancy (3−, spin 1/2), 1.09 eV for interstitial Te (2−), 2.20 eV for Se on Ba (4−), 1.16 eV for Te on Ba (2−), 1.16 eV for the Te vacancy (2−), 1.80 eV for Se on Ba (3−, spin 1/2), 1.50 eV for Ge on Te (2−), 1.69 eV for Ge on Se (2−), 1.99 eV for Se on Ba (2−), 1.05 eV for interstitial Se (−, spin 1/2), 2.30 eV for Ba on Te (2−), 1.33 eV for interstitial Te (−, spin 1/2), 1.40 eV for the Ba vacancy (−, spin 1/2), 1.61 eV for Ge on Te (−, spin 1/2), 1.66 eV for Te on Ba (−, spin 1/2) and 2.50 eV for Se on Ba (−, spin 1/2). Where a defect costs more at a greater charge, by these energies it never takes that charge with the Fermi level in the gap. For Ba on Se (2−), Ba on Se (4−) and Ba on Te (4−) there is only a rough estimate from PBEsol, by which each would pin the Fermi level later. Around the Ba vacancy (2−), its 4 nearest Se (at first 3.30 to 3.35 Å away) move by under 0.05 Å on average, its 4 nearest Te (at first 3.57 to 3.79 Å away) move by up to 0.2 Å outwards and 0.1 Å inwards, and its nearest Ge (at first 3.88 Å away) moves about 0.05 Å inwards.", "Se on Ba (4+), Se on Ba (3+), Te on Ba (4+), Te on Ba (3+), Ba on Te (4+), Ba on Te (3+), Ge on Ba (2+) and Ge on Ba (+) are left out, since each doesn't hold that charge here, and takes electrons from the valence band or from distant atoms. The Se vacancy (−), the Te vacancy (−), Te on Ba (3−) and Ge on Se (−) are left out, since each doesn't hold that charge here, and gives electrons to the conduction band or to distant atoms. Whether a defect holds a charge was tested only in PBEsol or r²SCAN, so a state that is left out might be held with the Fermi level between r²SCAN's band edge and HSE06's. The p-type limit lies beyond r²SCAN's own band edge, so such a state could pin the Fermi level sooner. A hole or an electron in a wide orbital that is made of a band's own states is taken to move with that band's edge from r²SCAN to HSE06. The formation energies above include that change, which is 0.19 eV for the GeTe₂Se₂ vacancy (3+, spin 1/2), 0.24 eV for interstitial Ge (3+, spin 1/2), 0.39 eV for the Te vacancy (2−), 0.24 eV for the Ba vacancy (−, spin 1/2) and 0.39 eV for Se on Ba (4−)."]}, "run_times": {"this_property": ["Our DFT code, r²SCAN single point (14 atoms, 24 k-points): 16 s on 4 vCPUs (AMD EPYC).", "Our DFT code, r²SCAN single point (14 atoms, 90 k-points): 15 s on 16 vCPUs (AMD EPYC).", "Our DFT code, r²SCAN single point with band energies (14 atoms, 24 k-points, bands at 75 k-points): 16 s on 16 vCPUs (AMD EPYC).", "Our DFT code, r²SCAN single point with band energies (14 atoms, 24 k-points, bands at 22 k-points): 26 s on 4 vCPUs (AMD EPYC).", "Our DFT code, HSE06 single point with band energies (14 atoms, 36 k-points, bands at 3 k-points): 3.2 min on 32 vCPUs (AMD EPYC).", "Our DFT code, r²SCAN single point with band energies (14 atoms, 40 k-points, bands at 4 k-points): 19 s on 4 vCPUs (AMD EPYC).", "Our DFT code, r²SCAN DFPT Γ-point phonons, permittivity and Born charges with their ground state (14 atoms, 60 k-points, further k-points of its own for the field's response): 3.7 min on 16 vCPUs (AMD EPYC).", "pydefect, finite-size charge corrections, 156 runs: 2 to 4 s each on 4 vCPUs, summing to 6.1 min.", "Its runs, timed or not, include those on the perfect crystal, and any on an element, but not those behind its hull of competing phases."]}}